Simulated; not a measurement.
{"formula": "Y5RuAu2", "space_group": "Pbam", "property": "electric field gradients and quadrupole couplings", "method": {"name": "r²SCAN", "program": "dft", "known_error": "These runs use's own PAW data, which differ from the ground state's."}, "notes": ["The gradients are for atoms at rest. Vzz is the tensor's principal value of largest size. A coupling is the size of eQVzz/h, for the isotope's tabulated quadrupole moment Q (Stone, IAEA, INDC(NDS)-0833, 2021). A site's number counts its element's sites in the structure's order.", "Spin–orbit coupling is left out, which can move the gradients at and beside Au. In our tests it moved some heavy elements' by next to nothing, and Bi's in Bi₂Se₃ by over half."], "caution": "Some of these results are doubtful; see the notes after them.", "structure": {"cell": {"a": 7.374, "b": 11.691, "c": 4.664}, "sites": [["Y", "2a", 0, 0, 0], ["Y", "4g", 0.1533, 0.2971, 0], ["Y", "4h", 0.1798, 0.5853, 0.5], ["Ru", "2c", 0, 0.5, 0], ["Au", "4h", 0.0656, 0.8373, 0.5]], "relaxed_in": "r²SCAN", "starting_structure": "a calculated one from the Alexandria database"}, "values": {"sites": {"Y1": {"Vzz_1e21_V_per_m2": 5.61, "asymmetry": 0.06}, "Y2": {"Vzz_1e21_V_per_m2": 3.8, "asymmetry": 0.91}, "Y3": {"Vzz_1e21_V_per_m2": 3.41, "asymmetry": 0.62}, "Ru": {"Vzz_1e21_V_per_m2": -14.9, "asymmetry": 0.87, "isotope": "101Ru", "quadrupole_coupling_size_MHz": 166, "highest_NQR_line_MHz": 44.9}, "Au": {"Vzz_1e21_V_per_m2": -24.9, "asymmetry": 0.45, "Vzz_axis": "along c", "isotope": "197Au", "quadrupole_coupling_size_MHz": 330, "highest_NQR_line_MHz": 170}}}, "ground_state": {"method": "r²SCAN", "program": "dft", "energy_above_hull_meV_per_atom": 10, "magnetic_order": "none"}, "notes_on_the_results": {"notes": ["By Löwdin's projections in the DFT code, Au's d orbitals hold 9.57 electrons, and dxy + dx²−y² − (dxz + dyz)/2 − dz² is +0.03, with z along the axis of Vzz. These counts move charge from anions to cations, so they compare only between sites with like neighbours, and to about 0.03 electron. A positive imbalance makes Vzz more positive, but uneven p orbitals, which aren't counted, often outweigh it.", "The gradient at Au is less sure than the known error says. Those of linear gold(I) were 11 to 38% too small, and those of square-planar gold(III) up to 1.9 mm/s off, most of all where the measured one is near zero.", "At Y1, Y2, Y3 and Ru, a coarser mesh of k-points may change the gradient by up to a quarter, or by 0.04 × 10²¹ V/m² where it is small.", "Where the asymmetry is near 1, Vzz's sign and axis say little."]}, "run_times": {"this_property": ["r²SCAN single point with electric field gradients (16 atoms, 462 k-points): 3.5 min on 4 vCPUs (Intel Xeon).", "r²SCAN single point with electric field gradients on a coarser k-mesh as a check (16 atoms, 240 k-points): 61 s on 4 vCPUs (Intel Xeon).", "r²SCAN single point (16 atoms, 240 k-points): 23 s on 16 vCPUs (AMD EPYC).", "Together these used 24 vCPU-minutes."]}}